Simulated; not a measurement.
{"formula": "RbZn2(HPO4)(PO4)", "space_group": "P-1", "property": "point defect", "of": {"defect": "Zn vacancy", "site": ["Zn", "2i", 0.3094, 0.3887, 0.8883]}, "method": {"name": "r²SCAN supercell at one k-point, searched from several starting structures in PBEsol, corrected for its size, and set against HSE06's band edges", "program": "VASP 6.6.1, with our DFT code for the band edges and the permittivity, and pydefect 0.10.1 for the correction"}, "notes": ["Only the nearest neighbours are listed, so longer bonds may be left out.", "The remaining notes are on the crystal's structure and ground state.", "The gap in r²SCAN is typically 20 to 30% too narrow, by our tests."], "caution": "Some of these results are doubtful; see the notes after them.", "structure": {"cell": {"a": 5.237, "b": 8.87, "c": 9.76, "alpha": 75.36, "beta": 77.3, "gamma": 73.74}, "sites": [["Rb", "2i", 0.2079, 0.2064, 0.3213], ["Zn", "2i", 0.1144, 0.1166, 0.7734], ["Zn", "2i", 0.3094, 0.3887, 0.8883], ["H", "2i", 0.44, 0.5797, 0.5963], ["P", "2i", 0.17, 0.7443, 0.9506], ["P", "2i", 0.3876, 0.7471, 0.3862], ["O", "2i", 0.0282, 0.2686, 0.9021], ["O", "2i", 0.0706, 0.9046, 0.8528], ["O", "2i", 0.0849, 0.7971, 0.3863], ["O", "2i", 0.1475, 0.6116, 0.8823], ["O", "2i", 0.4285, 0.6951, 0.5493], ["O", "2i", 0.4557, 0.7265, 0.9757], ["O", "2i", 0.4732, 0.3983, 0.6844], ["O", "2i", 0.4834, 0.1119, 0.6801]], "relaxed_in": "r²SCAN", "starting_structure": "a measured one from the Crystallography Open Database"}, "values": {"stable_charges": null, "transition_levels": null, "formation_energy_with_fermi_level_at_valence_band_top_eV": null, "formation_energy_with_fermi_level_in_mid_gap_eV": null}, "ground_state": {"method": "r²SCAN", "program": "our DFT code", "energy_above_hull_meV_per_atom": 0, "magnetic_order": "none"}, "notes_on_the_results": {"notes": ["Charges from +4 to −2 were calculated, in a supercell of 84 atoms whose images lie 11.4 Å apart. There, at one mean-value k-point, away from Γ, VASP relaxed 51 defect structures with PBEsol, and then, with r²SCAN, the best at each charge that the defect held. A relaxation stops, often at its first step in the second functional, once it is predicted to gain under 4 meV more in the first or 8 meV in the second, and that gain is counted. One that runs out of steps may have up to 50 meV left. The size correction (after Kumagai and Oba) uses a static permittivity of 5.0 to 5.9 by axis. Of two sites it is on the one that is lowest at a charge of −2, by 0.57 eV in PBEsol. Its other charges were started only there, and on another site its levels may differ.", "The band edges are HSE06's, by our DFT code, 6.0 eV apart. Aligned by the mean electrostatic potential, HSE06's valence-band top lies 0.91 eV below r²SCAN's, and its conduction-band bottom 0.40 eV above r²SCAN's, whose gap is 4.65 eV with the supercell's settings. Unless it is said below, a deep level stays put while those edges move, so its depth changes by that edge's shift.", "The defect's levels aren't settled, since at a charge of +1 a run didn't finish or didn't settle, and at a charge of +2 the whole cell rearranged. Started from the same rearrangement, the perfect supercell gains nothing that matters in PBEsol, so the rearrangement is the defect's own, and reaches too far for this cell.", "The study goes on without counting those runs of the defect, so none of the numbers below is settled. As the Fermi level rises through the gap, the defect's charge goes from +2 to 0, then −1, then −2. (+2/0) isn't settled: at a charge of +1, a state that holds its electron may be missing. Whatever that state's energy, the charges +2 and 0 cross 0.19 eV above the valence-band top and 5.77 eV below the conduction-band bottom. The charge of 0 may not be stable at all, since the state at a charge of +1 may lie lower. (0/−1) isn't settled: it comes out 0.99 eV above the valence-band top and 4.97 eV below the conduction-band bottom, but would move towards the trapped hole's level by as much as that one is too deep. The crossing (0/−2) doesn't depend on that, and lies 2.02 eV above the valence-band top. (−1/−2) lies 3.05 eV above the valence-band top and 2.91 eV below the conduction-band bottom: its hole traps itself on a single O (one with 1 P and 1 Rb neighbours). That comes from the closed shell's own orbital, counted from the band edge, which avoids the self-interaction that spreads such a carrier. This level moves with that edge, so HSE06's shift is no part of its depth.", "At a charge of −2, its 4 nearest O (at first 1.91 to 2.01 Å away) move by 0.1 to 0.4 Å outwards. At a charge of 0, one H atom nearby moves 1.7 Å, and then has 1 O at 1.04 Å, and two O have formed a bond of 1.49 Å. At a charge of +2, one O atom nearby moves 2.2 Å, into the empty site, and then has 2 O at 1.42 to 1.51 Å. At a charge of −1 the defect has the trapped hole. 74% of its orbital is on one O, with 20% on another O nearby. The first O's bond to P, of 1.48 Å, lengthens by 0.08 Å, and its bond to Rb, of 2.81 Å, lengthens by 0.24 Å. The O moves 0.25 Å relative to those neighbours.", "Formation energy, not settled: 1.95 eV with the Fermi level in mid-gap (3.56 eV at the valence-band top and −3.93 eV at the conduction-band bottom), under the conditions of growth that favour the defect most, with a chemical potential, counted from the element at 0 K, of −2.75 eV for Zn, in equilibrium with O₂ gas at 1000 K and 1 bar, solid Rb₂Zn₃(P₂O₇)₂ from the Materials Project and solid Rb₂Zn(H₂P₂O₇)₂·2H₂O from the Materials Project. Under the conditions that favour it least, it costs 0.98 eV more. Where the energy is below zero, the defect would form until it had moved the Fermi level.", "At a charge of −1 the defect can capture an electron from the conduction-band bottom, which frees 2.91 eV. Its luminescence isn't settled, since its levels aren't, so these numbers are only for information. The atoms then move, by 3.4 amu^½ Å in mass-weighted distance, and give 1.58 eV to phonons, so the emission peaks at 1.32 eV. Of that relaxation, 0.48 eV is the correction for the cell's size, mostly for the ions' polarisation beyond it. The motion and its forces are only those within the cell. By the forces that set off that motion, the phonons' mean energy is 85 meV, and so the Huang–Rhys factor is 19. That makes the band 0.87 eV wide at half its height in the cold, and 0.90 eV at 300 K. The two states' parabolas cross 0.28 eV up, which is the classical barrier to capture without light. Any error in HSE06's gap passes into these energies.", "At a charge of +4, +2, +1 and 0 at least one starting structure didn't settle, or rearranged the whole cell, and is left out. At a charge of 0 or above, the vacancy's holes can bond the anions around it in many ways. So further starting structures brought those anions together, or moved one towards the empty site. The most promising new structures, if any, were also relaxed in r²SCAN, and count where it finds them clearly lower. A still lower one isn't ruled out.", "These further numbers aren't settled. Another state at a charge of +2 isn't counted, since the whole cell rearranged. A state at a charge of +1 isn't counted, since this method can't put a further, loosely held hole on the same footing as the trapped first one. If they are counted, then by r²SCAN's own states, at +4, +3, +2, +1, 0, −1 and −2, without the trapped one, (+2/0) lies 0.85 eV above the valence-band top, and the metastable (+2/+1) lies 1.28 eV above the valence-band top."], "on_the_method": {"known_error": "This sort of defect wasn't checked systematically, but donors' levels deeper than 0.1 eV were 0.4 eV from measured ones on average, and anion vacancies' 0.6 eV; formation energies were 0.5 eV off for Schottky and Frenkel pairs, nearly all in halides, and a like calculation of neutral oxygen vacancies was 0.8 eV off."}}, "run_times": {"this_property": ["Our DFT code, r²SCAN single point (28 atoms, 24 k-points): 17 s on 4 vCPUs (AMD EPYC).", "Our DFT code, HSE06 single point with band energies (28 atoms, 18 k-points, bands at 1 k-point): 3.2 min on 16 vCPUs (AMD EPYC).", "Our DFT code, r²SCAN single point with band energies (28 atoms, 56 k-points, bands at 4 k-points): 9 s on 16 vCPUs (AMD EPYC).", "Our DFT code, r²SCAN DFPT Γ-point phonons, permittivity and Born charges with their ground state (28 atoms, 24 k-points, further k-points of its own for the field's response): 86 s on 16 vCPUs (AMD EPYC).", "pydefect, finite-size charge corrections, 54 runs: 2 to 4 s each on 4 vCPUs, summing to 2.1 min.", "Its runs, timed or not, include those on the perfect crystal, and any on an element, but not those behind its hull of competing phases."]}}